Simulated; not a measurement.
{"formula": "C21H14BrClN2", "space_group": "P-1", "property": "effective masses", "method": {"name": "r²SCAN+rVV10 without spin–orbit coupling or phonons, as the bare bands' conductivity masses, averaged over each edge's carriers at 300 K", "program": "The DFT code and BoltzTraP2 26.3.1"}, "notes": ["A carrier's mass is the harmonic mean over directions.", "The distance to the next band is the least at one k-point, among the states within 0.1 eV of the edge.", "A density-of-states mass gives the effective density of states at 300 K, and can lie under the conductivity mass where a band isn't parabolic.", "Coordinates of k are in the reciprocal axes of the conventional cell.", "The remaining notes are on the crystal's structure and ground state.", "In a crystal of molecules, the gap in r²SCAN+rVV10 was typically 35 to 45% narrower than by G₀W₀ in our tests."], "values": {"electron_mass_mₑ": 6.9, "electron_masses_by_direction_mₑ": {"at 24° from [101]": 3.4, "at 31° from [10−1]": 11, "at 10° from b": 22}, "electron_density_of_states_mass_mₑ": 6.8, "effective_density_of_conduction_states_at_300_K_per_cm3": 4.5e+20, "conduction_bottom_at": "near k = (0.4, −0.3, 0.47)", "distance_to_the_next_conduction_band_eV": 0.03, "hole_mass_mₑ": 13, "hole_masses_by_direction_mₑ": {"at 14° from a": 6.5, "at 10° from [1−1−1]": 24, "at 17° from the normal to the ac plane": 36}, "hole_density_of_states_mass_mₑ": 8.4, "effective_density_of_valence_states_at_300_K_per_cm3": 6.1e+20, "valence_top_at": "zone-boundary point k = (0, 0.5, 0)", "distance_to_the_next_valence_band_eV": 0.0}, "structure": {"cell": {"a": 5.809, "b": 8.802, "c": 16.182, "alpha": 85.43, "beta": 85.9, "gamma": 87.03}, "sites": [["C", "2i", 0.0049, 0.2645, 0.3325], ["C", "2i", 0.026, 0.6347, 0.2248], ["C", "2i", 0.0442, 0.0752, 0.851], ["C", "2i", 0.0648, 0.6368, 0.7327], ["C", "2i", 0.1664, 0.8447, 0.1353], ["C", "2i", 0.1757, 0.3395, 0.3689], ["C", "2i", 0.1865, 0.2877, 0.762], ["C", "2i", 0.19, 0.6022, 0.8778], ["C", "2i", 0.2029, 0.6991, 0.1734], ["C", "2i", 0.2205, 0.142, 0.8], ["C", "2i", 0.2253, 0.6608, 0.7952], ["C", "2i", 0.2276, 0.1691, 0.4968], ["C", "2i", 0.3092, 0.2844, 0.4392], ["C", "2i", 0.3352, 0.6365, 0.9375], ["C", "2i", 0.3536, 0.1161, 0.5635], ["C", "2i", 0.352, 0.7053, 0.4825], ["C", "2i", 0.413, 0.7529, 0.7735], ["C", "2i", 0.4392, 0.2132, 0.1676], ["C", "2i", 0.4362, 0.8213, 0.4272], ["C", "2i", 0.4813, 0.2709, 0.0858], ["C", "2i", 0.4795, 0.6538, 0.5493], ["H", "2i", 0.0509, 0.8496, 0.6519], ["H", "2i", 0.0446, 0.5322, 0.8965], ["H", "2i", 0.0719, 0.9614, 0.8807], ["H", "2i", 0.0626, 0.1214, 0.4896], ["H", "2i", 0.1906, 0.6555, 0.4728], ["H", "2i", 0.3028, 0.8957, 0.0947], ["H", "2i", 0.3031, 0.5937, 1.0017], ["H", "2i", 0.322, 0.3402, 0.7215], ["H", "2i", 0.2911, 0.0265, 0.6079], ["H", "2i", 0.2942, 0.1422, 0.1853], ["H", "2i", 0.3671, 0.636, 0.1644], ["H", "2i", 0.3851, 0.0808, 0.7896], ["H", "2i", 0.4154, 0.564, 0.5932], ["H", "2i", 0.4448, 0.7981, 0.7097], ["N", "2i", 0.0638, 0.4891, 0.2677], ["N", "2i", 0.2101, 0.4768, 0.3294], ["Br", "2i", 0.2896, 0.2184, 0.0029], ["Cl", "2i", 0.2735, 0.8916, 0.3454]], "relaxed_in": "r²SCAN+rVV10", "starting_structure": "a measured one from the Crystallography Open Database"}, "ground_state": {"method": "r²SCAN+rVV10", "program": "dft", "energy_above_hull_meV_per_atom": 283, "magnetic_order": "none"}, "notes_on_the_results": {"notes": ["The remaining notes are on the crystal's structure and ground state.", "Its volume ends 7% smaller than in the measured structure from which it began. The calculation leaves out thermal and zero-point expansion."], "on_the_method": {"known_error": "We have no test on crystals of molecules or on bands as narrow as its electrons' and holes', whose masses depend strongly on the functional, and whose real carriers often hop as small polarons."}}, "run_times": {"this_property": ["r²SCAN+rVV10 single point with band energies, 6 runs (78 atoms, 12 k-points): from 10 s (bands at 1 k-point) to 98 s (bands at 320 k-points) on 16 vCPUs, summing to 5.0 min.", "BoltzTraP2, band interpolation and Boltzmann transport (78 atoms, 10 bands, 495 irreducible k-points): 4 s on 4 vCPUs (AMD EPYC).", "Together these used 80 vCPU-minutes."]}}